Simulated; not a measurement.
{"formula": "LiNiPO4", "space_group": "Pnma", "property": "the electronic and static permittivities, Born charges and optical vibrations at Γ", "method": {"name": "the dielectric response, starting from the crystal as relaxed in r²SCAN+rVV10", "program": "our DFT code", "run_in": "r²SCAN+rVV10, with HSE06's ε∞", "as_run": ["Our DFT code calculated the vibrations at Γ and the Born charges in r²SCAN+rVV10, from the forces and the Berry phases with atoms moved, for the relaxed crystal, in its magnetic order. Perturbation theory here doesn't take that functional with spin, so the electronic permittivity is HSE06's, on the same structure. In our tests HSE06's electronic permittivity was 5% below the measured one in MnO, and 7 to 25% below PBEsol+U's in four oxides."], "by_quantity": ["birefringence: HSE06, on the structure from r²SCAN+rVV10, of the electrons alone, at long wavelengths; in size", "electronic permittivity: HSE06, on the structure from r²SCAN+rVV10", "refractive index: HSE06, on the structure from r²SCAN+rVV10, of the electrons alone, at long wavelengths"], "in_general": "Perturbation theory gives the electronic permittivity and, except in most magnets, the Born charges. Where it can't take the ground state's functional, another stands in. Harmonic vibrations give the ions' part. Against measurements, r²SCAN's electronic permittivity was typically 5% off (HSE06's 2%), at worst 31% high or 66% low, and the top frequency 3%. Across 120 crystals, r²SCAN's static permittivity was typically 4% off below 20, and 21% above. Our DFT code gives the electrons' response and force constants. A repeat uses VASP. Our own scripts take slopes where runs give only forces or Berry phases, impose symmetry and sum rules, find the modes, and apply Gonze and Lee's formulas."}, "notes": ["Our DFT code calculated the vibrations at Γ and the Born charges in r²SCAN+rVV10, from the forces and the Berry phases with atoms moved, for the relaxed crystal, in its magnetic order. Perturbation theory here doesn't take that functional with spin, so the electronic permittivity is HSE06's, on the same structure. In our tests HSE06's electronic permittivity was 5% below the measured one in MnO, and 7 to 25% below PBEsol+U's in four oxides."], "values": {"electronic_permittivity": "3.0 (in HSE06, on the structure from r²SCAN+rVV10)", "static_permittivity": 6.9, "refractive_index": "1.732 (in HSE06, on the structure from r²SCAN+rVV10)", "birefringence": "0.022 (in HSE06, on the structure from r²SCAN+rVV10)", "lowest_optical_vibration_at_Γ_in_cm⁻¹": "117 (in r²SCAN+rVV10)", "highest_vibration_at_Γ_without_the_longitudinal_shift_in_cm⁻¹": "1135 (in r²SCAN+rVV10)", "highest_vibration_at_Γ_with_the_longitudinal_shift_in_cm⁻¹": 1182}, "structure": {"cell": {"a": 9.955, "b": 5.816, "c": 4.655}, "sites": [["Li", "4a", 0, 0, 0], ["Ni", "4c", 0.2259, 0.25, 0.4839], ["P", "4c", 0.4066, 0.25, 0.9176], ["O", "4c", 0.0506, 0.25, 0.7045], ["O", "4c", 0.4027, 0.25, 0.2444], ["O", "8d", 0.1657, 0.5404, 0.2755]], "relaxed_in": "r²SCAN+rVV10", "starting_structure": "a measured one from the Crystallography Open Database"}, "notes_on_the_results": {"notes": ["Electronic permittivity ε∞, with the ions held: 3.03 along a, 2.96 along b and 3.01 along c, with a mean of 3.00. Well below the gap and above the vibrations, the mean gives a refractive index of 1.732, and the birefringence is 0.022.", "Born charges in e, as means over directions: Li +1.11 (principal values +0.84, +1.17 and +1.32), Ni +2.16, P +3.49, O1 −1.70 (principal values −2.55, −1.33 and −1.21), O2 −1.66 (principal values −2.50, −1.34 and −1.14), O3 −1.70 (principal values −2.28, −1.70 and −1.11).", "Static permittivity, with the ions free and the cell held: 7.23 along a, 6.82 along b and 6.76 along c, with a mean of 6.94. Of the 3.94 that the ions add to the mean, 0.76 comes from the vibration at 281 cm⁻¹ (kinetic energy 53% Li, 19% O, 17% Ni and 11% P), 0.57 from that at 237 cm⁻¹ (47% Li, 23% O and 20% Ni) and 0.51 from that at 377 cm⁻¹ (52% Li, 36% O and 11% Ni). The polar vibrations' mean frequency, weighted by what each adds and taken over inverse squares, is 339 cm⁻¹. That leaves out those under 229 cm⁻¹, which together add only 0.09.", "Optical vibrations at Γ, without the longitudinal shift, run from 117 to 1135 cm⁻¹, and number 81. The lowest one's kinetic energy is 54% Ni, 34% O and 12% P, and the highest one's 56% O and 42% P. With the field that a long polar wave brings, the highest frequency in any direction is 1182 cm⁻¹.", "For comparison, the crystal was relaxed again and calculated wholly in PBEsol, with a U of 6.2 eV on Ni, without dispersion forces. Its volume there is 2.0% larger. That gives a mean electronic permittivity of 3.25 and a static one of 7.65, with the lowest vibration at 110 cm⁻¹."]}, "run_times": {"this_calculation": ["Our DFT code, r²SCAN+rVV10 finite-difference Γ-point phonons with their ground state (28 atoms, 36 k-points, spin-polarised): 1.7 h on 16 vCPUs (Intel Xeon).", "Our DFT code, r²SCAN+rVV10 single point with Berry-phase polarisation, 26 runs (28 atoms, 60 k-points, spin-polarised): 53 s to 4.4 min each on 16 vCPUs, summing to 40 min.", "Our DFT code, HSE06 single point (28 atoms, 12 k-points, spin-polarised): 44 s on 16 vCPUs (AMD EPYC).", "Our DFT code, HSE06 DFPT permittivity and Born charges with their ground state (28 atoms, 12 k-points, spin-polarised): 14 min on 16 vCPUs (Intel Xeon).", "Our DFT code, PBEsol+U single point (28 atoms, 36 k-points, spin-polarised): 22 s on 4 vCPUs (AMD EPYC).", "Our DFT code, PBEsol+U single point (28 atoms, 144 k-points, spin-polarised): 25 s on 16 vCPUs (Intel Xeon).", "Our DFT code, PBEsol+U relaxation (28 atoms, 36 k-points, spin-polarised, 6 steps): 22 s on 16 vCPUs (Intel Xeon).", "Our DFT code, PBEsol+U single point with band energies, 2 runs (28 atoms, 144 k-points, spin-polarised): 21 s (bands at 25 k-points) and 74 s (bands at 72 k-points) on 16 vCPUs.", "Our DFT code, PBEsol+U DFPT Γ-point phonons, permittivity and Born charges with their ground state (28 atoms, 36 k-points, spin-polarised): 21 min on 16 vCPUs (AMD EPYC).", "Together these used 49 vCPU-hours."]}}